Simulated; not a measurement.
{"material": "amorphous Nb₀.₆Ti₀.₄O₂.₃ on 4H-SiC", "family": "amorphous insulators on GaN and silicon carbide", "design": {"channel": "4H-SiC", "host": "Nb", "guest": "Ti", "share": 0.4, "nitrogen": 0}, "what": "one cell of amorphous Nb₀.₆Ti₀.₄O₂.₃", "formula": "Nb18Ti12O69", "method": "Quenched from the melt with the learned potential PET-MAD, which also gave the vibrations, and relaxed with its cell in r²SCAN (our DFT code). The gap with vibrations is from one snapshot, so its difference from the gap at rest is noisy. A gap is at Γ. It passes over one filled level for every 20 anions, and up to as many empty ones that are spread over fewer than ten atoms. The optical permittivity is from r²SCAN in VASP.", "check_against_measurements": {"summary": "Barriers for holes were compared with 18 photoemission values from three groups, mostly of simple oxides on GaN. A change of insulator within one group's values was 0.63 eV off, against 1.03 eV for predicting no change, but among the metal oxides alone it was hardly better than predicting no change. Barriers for electrons failed the same check (1.6 eV off, no better than no change), and oxynitrides, the interface's own dipole and the other properties are unchecked.", "properties": {"barrier for holes": {"bar": "missed, with an error in a change of 0.63 eV, where 0.5 was allowed and predicting no change gives 1.03", "least_change_taken_as_resolved": "0.65 eV"}}, "failed": {"barrier for electrons": "an error in a change of 1.63 eV, against a bar of 0.50 and 1.60 for predicting no change"}}, "known_limit": "Against 12 measured cases on GaN and SiC, ten of this method's conduction edges were within about 0.8 eV, as often high as low. MgO's was about 3 eV too low, and that of an oxide of Al and Ti 1.5 eV too high. So a change in the barrier for electrons between insulators was no better than predicting none.", "caveats": ["By our own rule, a cell is partly crystallised if its cations' strongest Bragg peak is over half a perfect crystal's. Glassy ones have 0.15 to 0.4 of it, and some lie between.", "The hybrid's gaps of these glasses can miss those of real films by about 2 eV either way. Silica's is 9.9 eV against a measured 8.9 (Afanas'ev and Stesmans, 2000), and MgO's barriers on GaN are 2.3 eV for holes and 0.1 for electrons, against a measured 1.2 and 2.8 (Supardan and colleagues, 2019)."], "quench_ps": 14.7, "partly_crystallised": false, "density_g_cm3": 3.547, "optical_permittivity_zz": 4.195, "gap_ev": {"r2scan": 3.435, "hse06": 4.53, "dielectric_dependent_pbe0": 5.185, "dielectric_dependent_pbe0_with_vibrations": 4.915}, "cations": {"Nb": {"anions_around": 5.556, "median_bond_angstrom": 1.948}, "Ti": {"anions_around": 4.917, "median_bond_angstrom": 1.866}}, "largest_force_left_ev_angstrom": 0.065, "structure_from_learned_potential": {"lattice_angstrom": [[11.639, 0.0, 0.0], [0.0, 11.639, 0.0], [0.0, 0.0, 11.639]], "sites_fractional": [["O", 0.7571, 0.5409, 0.3613], ["Nb", 0.8915, 0.4732, 0.2512], ["Nb", 0.4666, 0.8136, 0.9331], ["Nb", 0.7019, 0.985, 0.4165], ["O", 0.5685, 0.535, 0.1965], ["O", 0.414, 0.1613, 0.4682], ["O", 0.1948, 0.2854, 0.1135], ["Nb", 0.8088, 0.7019, 0.4107], ["Nb", 0.4638, 0.7873, 0.3888], ["O", 0.4426, 0.6394, 0.0123], ["O", 0.7753, 0.3247, 0.0009], ["O", 0.8164, 0.7503, 0.2432], ["Nb", 0.9703, 0.0055, 0.9573], ["Ti", 0.4484, 0.1193, 0.8523], ["O", 0.989, 0.3946, 0.1482], ["O", 0.8323, 0.1165, 0.4065], ["O", 0.5978, 0.797, 0.0701], ["O", 0.3483, 0.1329, 0.9758], ["Ti", 0.2894, 0.1576, 0.114], ["O", 0.892, 0.7756, 0.7846], ["Ti", 0.4427, 0.4914, 0.9531], ["Nb", 0.0105, 0.4669, 0.8162], ["O", 0.5876, 0.7557, 0.2825], ["O", 0.9953, 0.6874, 0.1018], ["O", 0.6653, 0.3069, 0.2111], ["O", 0.8621, 0.3424, 0.3395], ["O", 0.0358, 0.8507, 0.9467], ["O", 0.3073, 0.5652, 0.6494], ["O", 0.9766, 0.5979, 0.3223], ["Nb", 0.719, 0.6405, 0.8737], ["O", 0.9191, 0.6849, 0.537], ["O", 0.5227, 0.3786, 0.3811], ["Ti", 0.0663, 0.0477, 0.6583], ["O", 0.8788, 0.555, 0.8931], ["O", 0.1631, 0.7686, 0.6415], ["O", 0.6003, 0.7478, 0.8506], ["O", 0.2895, 0.4474, 0.9747], ["Nb", 0.5956, 0.5251, 0.4246], ["O", 0.903, 0.4195, 0.7106], ["O", 0.405, 0.2019, 0.2168], ["O", 0.6348, 0.5336, 0.9558], ["O", 0.3616, 0.7625, 0.8136], ["Ti", 0.7837, 0.2149, 0.2921], ["O", 0.7117, 0.9612, 0.2404], ["O", 0.4674, 0.6144, 0.4241], ["O", 0.6146, 0.4773, 0.5703], ["Nb", 0.3113, 0.7208, 0.6647], ["O", 0.8674, 0.1851, 0.1696], ["O", 0.5883, 0.1691, 0.8967], ["Nb", 0.8168, 0.1691, 0.5818], ["O", 0.7891, 0.5107, 0.1377], ["O", 0.328, 0.334, 0.58], ["Ti", 0.7261, 0.2294, 0.8693], ["O", 0.0431, 0.1099, 0.044], ["O", 0.9793, 0.1573, 0.5938], ["O", 0.8105, 0.7304, 0.9872], ["O", 0.0309, 0.0421, 0.808], ["O", 0.6288, 0.1404, 0.3468], ["O", 0.5649, 0.9104, 0.4406], ["Nb", 0.6508, 0.4179, 0.0997], ["O", 0.4474, 0.0794, 0.6969], ["O", 0.6802, 0.3576, 0.7859], ["O", 0.5105, 0.372, 0.0317], ["O", 0.0259, 0.3481, 0.9388], ["O", 0.3661, 0.9052, 0.3342], ["Ti", 0.086, 0.6628, 0.2188], ["Ti", 0.7387, 0.4349, 0.6715], ["Ti", 0.9222, 0.2492, 0.0373], ["O", 0.7639, 0.3133, 0.5549], ["O", 0.3499, 0.2487, 0.7754], ["Nb", 0.15, 0.4309, 0.0555], ["O", 0.8442, 0.941, 0.0492], ["O", 0.7029, 0.0503, 0.5648], ["Nb", 0.9906, 0.7567, 0.6618], ["O", 0.0838, 0.558, 0.958], ["Nb", 0.313, 0.4035, 0.7185], ["O", 0.3814, 0.7147, 0.2447], ["Nb", 0.4921, 0.2249, 0.3483], ["O", 0.1595, 0.7956, 0.2386], ["O", 0.7344, 0.5853, 0.7239], ["Nb", 0.7451, 0.8462, 0.1368], ["O", 0.7854, 0.1636, 0.738], ["O", 0.3699, 0.8492, 0.0611], ["O", 0.1746, 0.5396, 0.1741], ["O", 0.6741, 0.6867, 0.4837], ["O", 0.4802, 0.9615, 0.8873], ["O", 0.0453, 0.6313, 0.7689], ["Ti", 0.3475, 0.1675, 0.6207], ["O", 0.0011, 0.9123, 0.6121], ["O", 0.3982, 0.7843, 0.5485], ["O", 0.8592, 0.1427, 0.9359], ["Ti", 0.5084, 0.6785, 0.1631], ["Ti", 0.291, 0.8734, 0.1992], ["Nb", 0.9722, 0.6951, 0.9375], ["O", 0.1545, 0.4141, 0.7512], ["O", 0.4423, 0.4697, 0.8013], ["O", 0.2436, 0.0204, 0.1692], ["O", 0.215, 0.0868, 0.625], ["O", 0.8087, 0.8669, 0.4348]]}, "structure_after_r2scan": {"lattice_angstrom": [[11.45, -0.224, 0.459], [-0.224, 11.532, 0.153], [0.459, 0.153, 11.906]], "sites_fractional": [["O", 0.749, 0.5523, 0.353], ["Nb", 0.8785, 0.4845, 0.2503], ["Nb", 0.4717, 0.8117, 0.9385], ["Nb", 0.6954, 0.9843, 0.4178], ["O", 0.5647, 0.529, 0.1748], ["O", 0.4133, 0.1791, 0.4767], ["O", 0.1969, 0.2998, 0.1102], ["Nb", 0.8203, 0.7116, 0.4062], ["Nb", 0.4495, 0.7776, 0.3871], ["O", 0.4438, 0.6396, 0.011], ["O", 0.7645, 0.3177, 0.9883], ["O", 0.8159, 0.7581, 0.239], ["Nb", 0.9638, 0.0019, 0.9431], ["Ti", 0.455, 0.122, 0.8589], ["O", 0.0235, 0.4529, 0.1786], ["O", 0.83, 0.1253, 0.3958], ["O", 0.5887, 0.8026, 0.0731], ["O", 0.3621, 0.1416, 0.9955], ["Ti", 0.2903, 0.1695, 0.126], ["O", 0.8965, 0.7617, 0.7838], ["Ti", 0.4559, 0.4959, 0.9439], ["Nb", 0.0052, 0.4677, 0.8079], ["O", 0.583, 0.7498, 0.2759], ["O", 0.9994, 0.6807, 0.1127], ["O", 0.6435, 0.2935, 0.2045], ["O", 0.8393, 0.3456, 0.3283], ["O", 0.0356, 0.8522, 0.9455], ["O", 0.2968, 0.5679, 0.6789], ["O", 0.9664, 0.6107, 0.3276], ["Nb", 0.7328, 0.6491, 0.8675], ["O", 0.9194, 0.6983, 0.5282], ["O", 0.5341, 0.3876, 0.3851], ["Ti", 0.0713, 0.0405, 0.6437], ["O", 0.8871, 0.5631, 0.8937], ["O", 0.1552, 0.7674, 0.7052], ["O", 0.618, 0.7603, 0.8573], ["O", 0.2937, 0.447, 0.9432], ["Nb", 0.5981, 0.5318, 0.4458], ["O", 0.8816, 0.375, 0.7626], ["O", 0.394, 0.2141, 0.232], ["O", 0.6411, 0.5347, 0.9476], ["O", 0.3814, 0.7601, 0.816], ["Ti", 0.7729, 0.2116, 0.2825], ["O", 0.7096, 0.9677, 0.243], ["O", 0.4637, 0.6122, 0.445], ["O", 0.6184, 0.4698, 0.5827], ["Nb", 0.3081, 0.7234, 0.6842], ["O", 0.8664, 0.1932, 0.1583], ["O", 0.5985, 0.158, 0.9003], ["Nb", 0.8237, 0.1689, 0.5703], ["O", 0.7932, 0.4934, 0.1278], ["O", 0.3433, 0.3449, 0.6084], ["Ti", 0.733, 0.2316, 0.8508], ["O", 0.0377, 0.1123, 0.0183], ["O", 0.9853, 0.1443, 0.5718], ["O", 0.8089, 0.7228, 0.9989], ["O", 0.0148, 0.0288, 0.788], ["O", 0.6206, 0.1371, 0.3545], ["O", 0.5589, 0.895, 0.4391], ["Nb", 0.6457, 0.4062, 0.089], ["O", 0.4645, 0.096, 0.7028], ["O", 0.6526, 0.345, 0.7765], ["O", 0.5053, 0.3679, 0.0227], ["O", 0.0182, 0.3633, 0.9698], ["O", 0.3656, 0.9002, 0.3241], ["Ti", 0.097, 0.6433, 0.2183], ["Ti", 0.74, 0.4278, 0.6767], ["Ti", 0.9145, 0.2399, 0.0174], ["O", 0.7947, 0.324, 0.5588], ["O", 0.3509, 0.2462, 0.7962], ["Nb", 0.155, 0.4399, 0.0457], ["O", 0.8307, 0.942, 0.0401], ["O", 0.6989, 0.0489, 0.5594], ["Nb", 0.9932, 0.746, 0.657], ["O", 0.0924, 0.5763, 0.9285], ["Nb", 0.3174, 0.4036, 0.7489], ["O", 0.3746, 0.692, 0.2611], ["Nb", 0.493, 0.2362, 0.3481], ["O", 0.1543, 0.7839, 0.2446], ["O", 0.7502, 0.5788, 0.7257], ["Nb", 0.7324, 0.8479, 0.1455], ["O", 0.7837, 0.1513, 0.7233], ["O", 0.3629, 0.8429, 0.0696], ["O", 0.2093, 0.5634, 0.1338], ["O", 0.6804, 0.6873, 0.4894], ["O", 0.4715, 0.9625, 0.8906], ["O", 0.0232, 0.5796, 0.6931], ["Ti", 0.3591, 0.1787, 0.6357], ["O", 0.0275, 0.8999, 0.5927], ["O", 0.3661, 0.7827, 0.5432], ["O", 0.8569, 0.1399, 0.9168], ["Ti", 0.5001, 0.6705, 0.1639], ["Ti", 0.2822, 0.8813, 0.2006], ["Nb", 0.9749, 0.6949, 0.9626], ["O", 0.1501, 0.393, 0.7725], ["O", 0.4607, 0.482, 0.7953], ["O", 0.2317, 0.0276, 0.1776], ["O", 0.2245, 0.0908, 0.6371], ["O", 0.8137, 0.8762, 0.4233]]}, "run_times": ["r²SCAN and HSE06 on the channel's crystal in our DFT code (8 atoms): 8 s on 16 vCPUs (Intel Xeon).", "melt, quench and vibrations of the glass with PET-MAD, 6 runs (99 atoms): 2,162 to 2,311 s each on 4 vCPUs (AMD EPYC).", "r²SCAN relaxation of the glass in our DFT code, 6 runs (99 atoms): 244 to 879 s each on 16 vCPUs (Intel Xeon).", "levels of the glass in our DFT code, once with HSE06 and twice with dielectric-dependent PBE0, 6 runs (99 atoms): 373 to 665 s each on 16 vCPUs (Intel Xeon).", "melt and quench of the insulator on the channel with PET-MAD, 10 runs (279 atoms): 1,101 to 1,541 s each on 16 vCPUs (AMD EPYC).", "r²SCAN relaxation of the stack in our DFT code, 10 runs (375 atoms): 203 to 591 s each on 16 vCPUs (Intel Xeon)."]}